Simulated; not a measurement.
{"formula": "HgF2", "space_group": "Fm-3m", "property": "relaxed structure and ground state", "method": {"name": "PBE", "program": "VASP 6.6.1", "in_general": "The crystal is relaxed with density functional theory in VASP, a plane-wave PAW code, using PBE, a GGA functional, with spin. DFT starts from a learned potential's guess (PET-MAD or PET-OMat) where that lies near the starting structure, and from the starting structure too where the guess goes far. A few collinear magnetic orders are tried wherever a moment survives, and the relaxation keeps the starting symmetry unless such an order lowers it. All this is at 0 K, for perfectly ordered crystals, without zero-point energy, spin–orbit coupling, a Hubbard U or long-range dispersion forces. VASP gives the energies, forces and stresses, and our own optimiser moves the atoms and the cell, with the stress corrected for the finite cutoff."}, "structure": {"cell": {"a": 5.647}, "sites": [["Hg", "4a", 0, 0, 0], ["F", "8c", 0.25, 0.25, 0.25]], "relaxed_in": "PBE", "starting_structure": "a measured one from the Crystallography Open Database", "before_relaxation": {"space_group": "Fm-3m", "cell": {"a": 5.54}, "sites": [["Hg", "4a", 0, 0, 0], ["F", "8c", 0.25, 0.25, 0.25]]}}, "values": {"volume_Å3_per_atom": 15.0, "density_g_per_cm3": 8.8, "formation_energy_eV_per_atom": -1.391, "band_gap_eV": 0.92, "least_direct_gap_eV": 0.92, "magnetic_order": "none"}, "measured": ["Measured at an unlisted temperature: a = 5.540 Å (Ebert and Woitinek, Zeitschrift für anorganische und allgemeine Chemie, 1933; COD 1010580). Cells that old were often given in kX units, and so may be 0.2% too short. The relaxed volume is 5.9% larger."], "notes_on_the_results": {"notes": ["Relaxed HgF₂: space group Fm-3m, 3 atoms in the primitive cell, 15.00 Å³ per atom, 8.80 g/cm³", "Neighbours: Hg has 8 F at 2.45 Å [HgF₈ cube]. F has 4 Hg at 2.45 Å. The shortest Hg–Hg distance is 3.99 Å.", "Formation energy: −1.391 eV per atom, from simple cubic Hg (space group Pm-3m, not its usual form) and F₂ molecules.", "Magnetism: no moments survive from a start with parallel spins.", "Band gap (PBE): 0.92 eV, direct, at Γ."]}, "run_times": {"this_calculation": ["VASP, PBE single point, 2 runs (3 atoms): 9 s (8×8×8 k-mesh) and 15 s (5×5×5 k-mesh, spin-polarised, light settings) on 16 vCPUs (AMD EPYC).", "The learned potential PET-OMat, finite-difference Hessian to precondition DFT's relaxation, 2 runs (3 atoms): 15 to 16 s each on 4 vCPUs (Intel Xeon).", "VASP, PBE relaxation, 2 runs (3 atoms): 13 s (432 k-points, 2 steps) and 18 s (6×6×6 k-mesh, 3 steps) on 16 vCPUs (Intel Xeon).", "VASP, PBE single point with band energies (3 atoms, 432 k-points, bands at 110 k-points): 15 s on 16 vCPUs (AMD EPYC).", "Together these used 21 vCPU-minutes."]}}